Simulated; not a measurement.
{"formula": "Fe2Co5Ni", "space_group": "I4/mmm", "property": "relaxed structure and formation energy", "method": {"name": "r²SCAN", "program": "dft", "known_error": "On magnetic metals in our tests, it missed measured formation enthalpies by 0.08 eV per atom and volumes by 2% on average. Its competing phases and elements may have used any of our builds. Put on one zero, their energies agreed within 0.13 meV per atom in nine of ten, but about one magnetic run in fifty ended in another state."}, "notes": ["A learned potential took the relaxation's first steps, and DFT finished it. No distortion of lower symmetry was looked for, except any that an order of spins or orbitals brings, so the crystal may be unstable against one.", "The hull is built from a list of measured and predicted phases of these elements, in the same method. Most of those were relaxed by a learned potential and then loosely by DFT, which in a few left the potential's cell as it was.", "In our tests the cohesive energies of 22 transition metals missed by 0.4 eV per atom on average, and a compound carries its elements' errors in proportion.", "The states at the Fermi level are averaged over about 0.1 eV.", "A label such as Co1 counts that element's sites, in the structure's order.", "The formation energy is relative to ferromagnetic bcc Fe, ferromagnetic fcc Co (lower in r²SCAN than its usual form) and ferromagnetic fcc Ni.", "Our list of phases has no other structure of this formula, so none was compared.", "r²SCAN puts the magnetic metals Cr, Fe and Co too low in energy beside many of their compounds, so one that has been made can seem unstable, most of all where that element is among its competing phases. In our tests, the formation energies of CoSb, Co₂P, Zr₂Co, HfCo₂, FeGe, FeSi and Cr₃Si lay about 0.1 to 0.2 eV per atom above measured ones, but those of Pt's alloys with Cr or Fe (CrPt₃, FePt, FePt₃ and Fe₃Pt) lay about as far below.", "r²SCAN can give a metal moments that are too large, or that the real one lacks, and can choose the wrong order."], "values": {"formation_energy_eV_per_atom": -0.033, "energy_above_hull_meV_per_atom": 87, "cohesive_energy_eV_per_atom": 4.73, "band_gap_eV": 0.0, "states_at_fermi_level_per_eV_per_atom": 0.53, "unenhanced_sommerfeld_coefficient_mJ_per_K2_per_mol_of_atoms": 1.24, "density_g_per_cm3": 8.77, "volume_Å3_per_atom": 11.01, "magnetic_order": "ferromagnetic", "kind_of_order_is_decided_in_this_method": true, "net_moment_μB_per_formula_unit": 15.29, "dimensions_of_bonding": 3, "is_polar": false, "nearest_neighbours_Å": {"Co–Co": 2.49, "Fe–Co": 2.49, "Fe–Ni": 2.49}, "neighbours": {"Fe": "10 Co (2 at 2.49 and 8 at 2.50 Å) and 2 Ni at 2.49 Å [cuboctahedron]", "Co1": "4 Fe at 2.49 Å and 8 Co at 2.50 Å [cuboctahedron]", "Co2": "6 Co (4 at 2.49 and 2 at 2.50 Å), 4 Fe at 2.50 Å and 2 Ni at 2.50 Å [cuboctahedron]", "Ni": "4 Fe at 2.49 Å and 8 Co at 2.50 Å [cuboctahedron]"}, "shortest_distances_of_other_pairs_Å": {"Fe–Fe": 3.52}, "lowest_mixture_of_other_formulas": [{"formula": "FeCo", "space_group": "Pm-3m", "share_of_atoms": 0.5, "formation_energy_eV_per_atom": -0.219, "structure_is_from": "the Materials Project"}, {"formula": "Co3Ni", "space_group": "P6_3/mmc", "share_of_atoms": 0.5, "formation_energy_eV_per_atom": -0.021, "structure_is_from": "the Materials Project"}], "energy_above_that_mixture_meV_per_atom": 87}, "structure": {"cell": {"a": 4.98, "c": 7.103}, "sites": [["Fe", "4c", 0, 0.5, 0], ["Co", "2a", 0, 0, 0], ["Co", "8f", 0.25, 0.25, 0.25], ["Ni", "2b", 0, 0, 0.5]], "relaxed_in": "r²SCAN", "before_relaxation": {"source": "a calculated one from the Alexandria database", "space_group": "I4/mmm", "cell": {"a": 5.007, "c": 7.114}, "sites": [["Fe", "4c", 0, 0.5, 0], ["Co", "2a", 0, 0, 0], ["Co", "8f", 0.25, 0.25, 0.25], ["Ni", "2b", 0, 0, 0.5]]}}, "run_times": {"relaxation_and_ground_state": ["The learned potential PET-OMat, first guess at the structure, which DFT may not use (8 atoms): 8 s on 4 vCPUs (AMD EPYC).", "r²SCAN single point, 15 runs: from 9 s (8 atoms, 5×5×5 k-mesh, spin-polarised) to 46 s (16 atoms, 256 k-points, spin-polarised, light settings) on 4 vCPUs (AMD EPYC), summing to 6.7 min.", "r²SCAN single point, 5 runs (spin-polarised): from 13 s (16 atoms, 256 k-points, light settings) to 35 s (8 atoms, 8×8×8 k-mesh, light settings) on 16 vCPUs (AMD EPYC), summing to 1.8 min.", "r²SCAN relaxation, 4 runs (8 atoms, spin-polarised): from 9 s (432 k-points, 2 steps) to 27 s (10×10×10 k-mesh, 5 steps) on 16 vCPUs (AMD EPYC), summing to 69 s.", "r²SCAN single point with band energies (8 atoms, 10×10×10 k-mesh, bands at 215 k-points, spin-polarised): 20 s on 16 vCPUs (AMD EPYC).", "Together these used 79 vCPU-minutes."]}}